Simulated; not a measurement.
{"formula": "RuV2Te6", "space_group": "C2/c", "property": "magnetic ground state among collinear orders", "method": {"name": "r²SCAN+rVV10", "program": "dft", "known_error": "On metals of V to Ni other than oxides and halides in our tests, it told rightly whether a magnet has a net moment or is an antiferromagnet in 82 of 96, made strong magnets' net moments 14% too large on average, and gave moments to 13 of 22 that have no magnetic order. Its competing phases and elements may have used any of our builds. Put on one zero, their energies agreed within 0.13 meV per atom in nine of ten, but about one magnetic run in fifty ended in another state."}, "notes": ["The moments are spins alone, and a site's is that within a sphere whose radius is about 0.4 of its atom's shortest bond.", "A label such as Te1 counts that element's sites, in the structure's order.", "The values with spin–orbit coupling rest on a further run, with no atom moved and the spins started along c. All the others leave it out.", "Plain r²SCAN's moments in the antiferromagnetic metals that we tested were about right where the measured ones are large, but 1 to 2 μB too high where those are about 2 μB or less. Plain r²SCAN also gives moments, small or large, to many metals that have no magnetic order."], "caution": "Some of these results are doubtful; see the notes after them.", "structure": {"cell": {"a": 11.689, "b": 13.682, "c": 6.474, "beta": 95.46}, "sites": [["Ru", "4e", 0, 0.044, 0.25], ["V", "8f", 0.2466, 0.0018, 0.2045], ["Te", "8f", 0.0879, 0.426, 0.0168], ["Te", "8f", 0.1041, 0.1124, 0.9334], ["Te", "8f", 0.1832, 0.149, 0.4335]], "relaxed_in": "r²SCAN+rVV10", "starting_structure": "a calculated one from the Alexandria database"}, "values": {"magnetic_order": "antiferromagnetic", "kind_of_order_is_decided_in_this_method": true, "net_moment_μB_per_formula_unit": 0.0, "site_moments_μB": {"V": [1.83, -1.83], "Te1": [0.13, -0.13], "Te2": [0.05, -0.05], "Te3": [0.09, -0.09]}, "with_spin_orbit": {"sizes_of_spin_moments_μB": {"V": 1.83}}, "without_it_on_the_same_k_points": {"sizes_of_spin_moments_μB": {"V": 1.83}}, "list_of_orders": [{"order": "the ground state's order (spins opposed in none of the V–V pairs at 3.25 Å, all at 5.83 Å, all at 5.88 Å and none at 6.85 Å)", "energy_meV_per_magnetic_atom": -11.6}, {"order": "spins opposed in none of the V–V pairs at 3.25 Å, all at 5.83 Å, all at 5.88 Å and all at 6.85 Å", "energy_meV_per_magnetic_atom": -10.5}, {"order": "spins opposed in none of the V–V pairs at 3.25 Å, none at 5.83 Å, none at 5.88 Å and all at 6.85 Å", "energy_meV_per_magnetic_atom": -4.4}, {"order": "parallel spins", "energy_meV_per_magnetic_atom": 0}, {"order": "spins opposed in all of the V–V pairs at 3.25 Å, none at 5.83 Å, none at 5.88 Å and none at 6.85 Å", "energy_meV_per_magnetic_atom": 58}]}, "ground_state": {"method": "r²SCAN+rVV10", "program": "dft", "energy_above_hull_meV_per_atom": 206}, "notes_on_the_results": {"notes": ["By their coarse meshes of k-points, the list's energies can be several meV off.", "Spins are parallel out to 3.24 Å, and opposed in all of the V–V pairs at 5.85 Å and in all at 5.90 Å. The spins form alternating (100) layers, 5.8 Å apart.", "This is the lowest state found from 19 collinear starts. The list's distances and energies, per V, are from rougher runs with fewer k-points, on the structure relaxed from parallel spins. With the two compared states relaxed and with the full k-points, this state lies 14.0 meV per V below parallel spins. The list leaves out further states, from +2.1 up."]}}